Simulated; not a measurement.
{"material": "amorphous BaSiO₃ on SiGe", "family": "amorphous insulators on silicon, germanium and other cubic channels", "design": {"channel": "SiGe", "host": "Ba", "guest": "Si", "share": 0.5, "nitrogen": 0}, "what": "one periodic stack of amorphous BaSiO₃ and SiGe(001), with two interfaces", "formula": "Ba24Ge44O88Si68", "method": "A stack is periodic, with two abrupt interfaces on SiGe(001), and has no native oxide, interlayer, hydrogen or fixed charge. The insulator has just enough extra anions to take the electrons of the faces' cut bonds. The channel is an unstrained, ordered cell of eight atoms, and not a random alloy. The insulator was melted and quenched between the faces by the learned potential PET-MAD, with every mass set to 25 u, under restraints that keep the channel whole, its back bonds free of anions, the anions apart and the film unpolarised. Then r²SCAN relaxed it for up to about eight steps at one k-point, with the channel's inner planes held, and lined up the two sides by the potentials at their atoms. The insulator's edges are medians over 6 cells of the glass alone, which PET-MAD quenched and r²SCAN relaxed. They are from PBE0 with 1/ε∞ of exact exchange, in one snapshot of PET-MAD's zero-point and 300 K vibrations. The channel's edges are HSE06's at r²SCAN's lattice, with the valence edge raised as spin–orbit coupling raises r²SCAN's. The code is our DFT code, but for the channel's lattice and spin–orbit shift and the glass's ε∞, which are VASP's.", "check_against_measurements": {"summary": "This method failed its check, against internal photoemission from one group on 12 channels and photoemission from seven groups on silicon. Between channels, a change in the insulator's conduction edge over the channel's valence edge was 0.68 eV off (root mean square), where 0.5 was allowed and predicting no change gives 0.70. A change of insulator was 0.69 eV off for electrons, against 0.64, and 0.87 for holes, against 0.92. Without silica, both were about twice as far off as predicting no change. Against internal photoemission, the conduction edges of insulators other than silica lay 0.5 eV too low on silicon, on average, and 0.5 eV too high on germanium. Barriers for holes were 0.7 eV too high on average, and Al₂O₃'s and HfO₂'s on silicon 0.9 to 2.3 eV too high. Nine of the alloy channels weren't compared, SiGe among them. The channel's gap, which the barrier for electrons subtracts, is unchecked, as are the density, the permittivity and the bonds.", "properties": {}}, "caveats": ["The potential feels no long-range field, and it sets where the ions near the interface end up, and so the interface's dipole. Melting eight pairs again in r²SCAN moved their mean barriers by up to 0.7 eV, and the standard errors leave that out.", "A stack has a gap if r²SCAN gives it over 0.3 eV at its one k-point. The others are averaged in, and the mean is unsound if they are the majority.", "By our own rule, a cell is partly crystallised if its cations' strongest Bragg peak is over half a perfect crystal's. Glassy ones have 0.15 to 0.4 of it, and some lie between.", "The hybrid's gaps of these glasses can miss those of real films by about 2 eV either way. Silica's is 9.9 eV against a measured 8.9 (Afanas'ev and Stesmans, 2000)."], "this_stack": {"electron_barrier_ev": 3.498, "hole_barrier_ev": 2.526, "r2scan_gap_at_one_k_point_ev": 0.406}, "mean_of_all_stacks": {"electron_barrier_ev": 2.45, "hole_barrier_ev": 3.574, "percent_with_a_gap": 60.0}, "partly_crystallised": false, "strongest_bragg_peak_of_the_cations": 0.18, "mean_atom_of_the_channel_faces": {"bonds_to_insulator_anions": 2.062, "bonds_to_insulator_cations": 0.0, "bonds_along_the_face": 0.0, "share_with_under_four_bonds": 0.062}, "largest_force_left_ev_angstrom": 0.119, "quench_ps": 13.8, "structure_from_learned_potential": {"lattice_angstrom": [[11.106, 0.0, 0.0], [0.0, 11.106, 0.0], [0.0, 0.0, 34.142]], "sites_fractional": [["Si", 0.9909, 0.98, 0.4049], ["Ge", 0.2442, 0.2711, 0.3988], ["Si", 0.9586, 0.4877, 0.4095], ["Ge", 0.2888, 0.8114, 0.4236], ["Si", 0.5154, 0.9773, 0.4053], ["Ge", 0.7608, 0.2505, 0.4179], ["Si", 0.4784, 0.4593, 0.412], ["Ge", 0.7774, 0.7735, 0.3964], ["Si", 0.108, 0.3951, 0.364], ["Ge", 0.3794, 0.1133, 0.3689], ["Si", 0.1355, 0.8689, 0.3696], ["Ge", 0.3822, 0.6329, 0.3742], ["Si", 0.6274, 0.3615, 0.3705], ["Ge", 0.8825, 0.1333, 0.3687], ["Si", 0.6283, 0.8781, 0.3588], ["Ge", 0.8823, 0.62, 0.3609], ["Si", 0.0029, 0.2534, 0.3255], ["Ge", 0.2471, 0.9993, 0.3264], ["Si", 0.0118, 0.7506, 0.3256], ["Ge", 0.2533, 0.5133, 0.3278], ["Si", 0.5016, 0.2458, 0.3275], ["Ge", 0.757, 0.0104, 0.3246], ["Si", 0.5011, 0.7433, 0.3259], ["Ge", 0.7397, 0.4947, 0.3261], ["Si", 0.1223, 0.125, 0.2846], ["Ge", 0.3778, 0.375, 0.2846], ["Si", 0.1223, 0.625, 0.2846], ["Ge", 0.3778, 0.875, 0.2846], ["Si", 0.6223, 0.125, 0.2846], ["Ge", 0.8778, 0.375, 0.2846], ["Si", 0.6223, 0.625, 0.2846], ["Ge", 0.8778, 0.875, 0.2846], ["Si", 0.0027, 0.0, 0.244], ["Ge", 0.2472, 0.25, 0.244], ["Si", 0.0027, 0.5, 0.244], ["Ge", 0.2472, 0.75, 0.244], ["Si", 0.5027, 0.0, 0.244], ["Ge", 0.7472, 0.25, 0.244], ["Si", 0.5027, 0.5, 0.244], ["Ge", 0.7472, 0.75, 0.244], ["Si", 0.1223, 0.375, 0.2033], ["Ge", 0.3778, 0.125, 0.2033], ["Si", 0.1223, 0.875, 0.2033], ["Ge", 0.3778, 0.625, 0.2033], ["Si", 0.6223, 0.375, 0.2033], ["Ge", 0.8778, 0.125, 0.2033], ["Si", 0.6223, 0.875, 0.2033], ["Ge", 0.8778, 0.625, 0.2033], ["Si", 0.0027, 0.25, 0.1626], ["Ge", 0.2472, 0.0, 0.1626], ["Si", 0.0027, 0.75, 0.1626], ["Ge", 0.2472, 0.5, 0.1626], ["Si", 0.5027, 0.25, 0.1626], ["Ge", 0.7472, 0.0, 0.1626], ["Si", 0.5027, 0.75, 0.1626], ["Ge", 0.7472, 0.5, 0.1626], ["Si", 0.1223, 0.125, 0.122], ["Ge", 0.3778, 0.375, 0.122], ["Si", 0.1223, 0.625, 0.122], ["Ge", 0.3778, 0.875, 0.122], ["Si", 0.6223, 0.125, 0.122], ["Ge", 0.8778, 0.375, 0.122], ["Si", 0.6223, 0.625, 0.122], ["Ge", 0.8778, 0.875, 0.122], ["Si", 0.9956, 0.0081, 0.0832], ["Ge", 0.2541, 0.2449, 0.0811], ["Si", 0.0045, 0.5016, 0.0803], ["Ge", 0.2497, 0.7503, 0.08], ["Si", 0.5078, 0.9964, 0.0801], ["Ge", 0.7432, 0.2539, 0.0783], ["Si", 0.5065, 0.5016, 0.0802], ["Ge", 0.7534, 0.7442, 0.081], ["Si", 0.1264, 0.3727, 0.0426], ["Ge", 0.3924, 0.13, 0.0378], ["Si", 0.1182, 0.8872, 0.0451], ["Ge", 0.3987, 0.6389, 0.0388], ["Si", 0.6207, 0.3817, 0.035], ["Ge", 0.8785, 0.1297, 0.0388], ["Si", 0.6143, 0.8532, 0.0419], ["Ge", 0.8959, 0.6336, 0.0367], ["Si", 0.0286, 0.2348, 0.0006], ["Ge", 0.2293, 0.0239, 0.0047], ["Si", 0.9935, 0.7962, 0.9986], ["Ge", 0.2748, 0.4874, 0.0062], ["Si", 0.4781, 0.2786, 0.9929], ["Ge", 0.7578, 0.9719, 0.0067], ["Si", 0.5275, 0.7114, 0.9824], ["Ge", 0.7515, 0.5209, 0.9963], ["O", 0.2255, 0.9964, 0.7449], ["Ba", 0.5197, 0.6932, 0.4898], ["O", 0.8206, 0.2244, 0.6964], ["Ba", 0.114, 0.2117, 0.7357], ["O", 0.8124, 0.759, 0.7618], ["O", 0.7243, 0.5488, 0.6202], ["O", 0.9166, 0.755, 0.4957], ["Ba", 0.8193, 0.9743, 0.4909], ["Si", 0.7359, 0.951, 0.6277], ["Ba", 0.8116, 0.6502, 0.6918], ["O", 0.4283, 0.3965, 0.7707], ["Si", 0.5016, 0.1699, 0.9075], ["O", 0.6094, 0.9819, 0.648], ["Ba", 0.8547, 0.3589, 0.5228], ["O", 0.2411, 0.3304, 0.6743], ["Si", 0.9007, 0.3719, 0.9275], ["Ba", 0.5386, 0.9621, 0.8292], ["Si", 0.3908, 0.5187, 0.8509], ["Si", 0.5843, 0.905, 0.5594], ["O", 0.9625, 0.3996, 0.7312], ["O", 0.5365, 0.7784, 0.5768], ["Ba", 0.5756, 0.2482, 0.7403], ["O", 0.1174, 0.9418, 0.899], ["O", 0.2816, 0.7151, 0.4636], ["Ba", 0.5947, 0.206, 0.6077], ["Ba", 0.0407, 0.878, 0.6489], ["Si", 0.4629, 0.4029, 0.5046], ["O", 0.6123, 0.8947, 0.5128], ["O", 0.7012, 0.0114, 0.959], ["O", 0.3122, 0.3998, 0.8391], ["Si", 0.3608, 0.0163, 0.7302], ["O", 0.1677, 0.0, 0.5876], ["O", 0.8206, 0.0717, 0.6347], ["O", 0.1026, 0.3482, 0.5172], ["Ba", 0.8887, 0.9587, 0.9036], ["O", 0.8573, 0.6732, 0.8344], ["O", 0.5213, 0.0224, 0.9105], ["O", 0.0278, 0.1417, 0.6637], ["O", 0.1289, 0.1394, 0.9839], ["O", 0.3208, 0.5438, 0.8928], ["O", 0.5906, 0.0511, 0.4363], ["Si", 0.8484, 0.6491, 0.473], ["Si", 0.3053, 0.3527, 0.7922], ["Ba", 0.2108, 0.335, 0.912], ["O", 0.262, 0.9397, 0.9623], ["O", 0.8121, 0.2662, 0.911], ["Si", 0.3583, 0.2488, 0.666], ["Ba", 0.13, 0.6576, 0.5159], ["O", 0.3467, 0.183, 0.6232], ["Ba", 0.8243, 0.707, 0.571], ["O", 0.5314, 0.5076, 0.8552], ["O", 0.7166, 0.9434, 0.5792], ["O", 0.6563, 0.6405, 0.9769], ["O", 0.7712, 0.3662, 0.8403], ["O", 0.4005, 0.8967, 0.7026], ["Ba", 0.4606, 0.1002, 0.4969], ["O", 0.155, 0.6944, 0.7892], ["O", 0.8438, 0.9107, 0.8227], ["O", 0.6801, 0.8491, 0.9019], ["O", 0.8794, 0.8878, 0.4157], ["O", 0.3633, 0.1325, 0.6989], ["Si", 0.2943, 0.7267, 0.7938], ["Si", 0.1963, 0.2804, 0.4902], ["Ba", 0.7014, 0.6068, 0.8871], ["O", 0.7275, 0.4319, 0.7209], ["Si", 0.8302, 0.4472, 0.6144], ["O", 0.8741, 0.3779, 0.4219], ["O", 0.5601, 0.7137, 0.709], ["O", 0.3373, 0.3235, 0.4953], ["O", 0.4889, 0.3148, 0.6675], ["O", 0.6069, 0.215, 0.8771], ["O", 0.1626, 0.2811, 0.4437], ["O", 0.9693, 0.0333, 0.5432], ["O", 0.3318, 0.8544, 0.8122], ["O", 0.2228, 0.5525, 0.9604], ["Ba", 0.6676, 0.9262, 0.7239], ["O", 0.4488, 0.855, 0.4224], ["O", 0.4751, 0.0332, 0.7586], ["Si", 0.1598, 0.0074, 0.4771], ["O", 0.3656, 0.3711, 0.4078], ["O", 0.9629, 0.5761, 0.449], ["O", 0.8787, 0.8798, 0.9857], ["O", 0.1457, 0.9103, 0.5123], ["O", 0.4955, 0.0188, 0.566], ["Ba", 0.3727, 0.9495, 0.6254], ["O", 0.8133, 0.473, 0.9495], ["Si", 0.176, 0.8633, 0.9327], ["O", 0.3673, 0.6238, 0.8191], ["Si", 0.8426, 0.0578, 0.8084], ["O", 0.3567, 0.7053, 0.7487], ["O", 0.8842, 0.4239, 0.6594], ["O", 0.4371, 0.5167, 0.532], ["Si", 0.0753, 0.9429, 0.5559], ["O", 0.9325, 0.501, 0.5847], ["O", 0.04, 0.8079, 0.5714], ["Ba", 0.5804, 0.5707, 0.7752], ["O", 0.782, 0.3251, 0.5939], ["O", 0.2614, 0.755, 0.9168], ["O", 0.528, 0.2283, 0.9516], ["O", 0.3539, 0.69, 0.6691], ["O", 0.0685, 0.7895, 0.9576], ["O", 0.2876, 0.2092, 0.793], ["Si", 0.8922, 0.1097, 0.6759], ["O", 0.5603, 0.3048, 0.518], ["Ba", 0.0311, 0.8569, 0.7553], ["Si", 0.3125, 0.6278, 0.931], ["Si", 0.7481, 0.2531, 0.8672], ["O", 0.891, 0.9941, 0.7041], ["O", 0.811, 0.1248, 0.8515], ["O", 0.265, 0.9643, 0.4478], ["Si", 0.6076, 0.9268, 0.9331], ["O", 0.0291, 0.7156, 0.6958], ["O", 0.6452, 0.7686, 0.8156], ["O", 0.1834, 0.4115, 0.7743], ["O", 0.3639, 0.3675, 0.9823], ["O", 0.9825, 0.3058, 0.962], ["Ba", 0.4984, 0.5779, 0.6202], ["O", 0.776, 0.5646, 0.5026], ["O", 0.2043, 0.1318, 0.4984], ["Si", 0.7895, 0.7744, 0.8086], ["O", 0.979, 0.0861, 0.7958], ["O", 0.4455, 0.6366, 0.95], ["O", 0.5048, 0.4648, 0.4595], ["Ba", 0.1219, 0.2319, 0.6035], ["O", 0.0377, 0.0234, 0.4493], ["O", 0.3691, 0.1883, 0.8921], ["O", 0.8054, 0.8298, 0.6399], ["O", 0.5263, 0.8451, 0.9626], ["O", 0.7434, 0.7036, 0.4426], ["Ba", 0.176, 0.5444, 0.7109], ["Si", 0.8486, 0.3707, 0.7039], ["Ba", 0.2064, 0.0366, 0.83], ["O", 0.9902, 0.4237, 0.8954], ["Si", 0.4188, 0.7483, 0.7069], ["Ba", 0.9824, 0.4836, 0.8129], ["O", 0.7273, 0.0766, 0.781]]}, "structure_after_r2scan": {"lattice_angstrom": [[11.106, 0.0, 0.0], [0.0, 11.106, 0.0], [0.0, 0.0, 34.142]], "sites_fractional": [["Si", 0.9758, 0.9817, 0.4058], ["Ge", 0.238, 0.2681, 0.3997], ["Si", 0.9522, 0.4883, 0.409], ["Ge", 0.2647, 0.8312, 0.4268], ["Si", 0.5043, 0.9763, 0.4056], ["Ge", 0.7547, 0.254, 0.4198], ["Si", 0.4758, 0.4491, 0.4142], ["Ge", 0.7668, 0.7718, 0.3962], ["Si", 0.1049, 0.3929, 0.3654], ["Ge", 0.374, 0.1151, 0.3696], ["Si", 0.1273, 0.8735, 0.3692], ["Ge", 0.3898, 0.6181, 0.3714], ["Si", 0.6251, 0.3627, 0.3691], ["Ge", 0.8719, 0.1356, 0.368], ["Si", 0.6219, 0.8793, 0.3597], ["Ge", 0.8768, 0.6222, 0.3613], ["Si", 0.9999, 0.2521, 0.3258], ["Ge", 0.246, 0.999, 0.3262], ["Si", 0.0084, 0.749, 0.3257], ["Ge", 0.2486, 0.5077, 0.3276], ["Si", 0.498, 0.2461, 0.3276], ["Ge", 0.7535, 0.0071, 0.3244], ["Si", 0.5005, 0.744, 0.3255], ["Ge", 0.7386, 0.4947, 0.3254], ["Si", 0.1223, 0.125, 0.2846], ["Ge", 0.3778, 0.375, 0.2846], ["Si", 0.1223, 0.625, 0.2846], ["Ge", 0.3778, 0.875, 0.2846], ["Si", 0.6223, 0.125, 0.2846], ["Ge", 0.8778, 0.375, 0.2846], ["Si", 0.6223, 0.625, 0.2846], ["Ge", 0.8778, 0.875, 0.2846], ["Si", 0.0027, 0.0, 0.244], ["Ge", 0.2472, 0.25, 0.244], ["Si", 0.0027, 0.5, 0.244], ["Ge", 0.2472, 0.75, 0.244], ["Si", 0.5027, 0.0, 0.244], ["Ge", 0.7472, 0.25, 0.244], ["Si", 0.5027, 0.5, 0.244], ["Ge", 0.7472, 0.75, 0.244], ["Si", 0.1223, 0.375, 0.2033], ["Ge", 0.3778, 0.125, 0.2033], ["Si", 0.1223, 0.875, 0.2033], ["Ge", 0.3778, 0.625, 0.2033], ["Si", 0.6223, 0.375, 0.2033], ["Ge", 0.8778, 0.125, 0.2033], ["Si", 0.6223, 0.875, 0.2033], ["Ge", 0.8778, 0.625, 0.2033], ["Si", 0.0027, 0.25, 0.1626], ["Ge", 0.2472, 0.0, 0.1626], ["Si", 0.0027, 0.75, 0.1626], ["Ge", 0.2472, 0.5, 0.1626], ["Si", 0.5027, 0.25, 0.1626], ["Ge", 0.7472, 0.0, 0.1626], ["Si", 0.5027, 0.75, 0.1626], ["Ge", 0.7472, 0.5, 0.1626], ["Si", 0.1223, 0.125, 0.122], ["Ge", 0.3778, 0.375, 0.122], ["Si", 0.1223, 0.625, 0.122], ["Ge", 0.3778, 0.875, 0.122], ["Si", 0.6223, 0.125, 0.122], ["Ge", 0.8778, 0.375, 0.122], ["Si", 0.6223, 0.625, 0.122], ["Ge", 0.8778, 0.875, 0.122], ["Si", 0.9937, 0.008, 0.0832], ["Ge", 0.2527, 0.2445, 0.0814], ["Si", 0.003, 0.5014, 0.0809], ["Ge", 0.2492, 0.7504, 0.0804], ["Si", 0.507, 0.9954, 0.0806], ["Ge", 0.7433, 0.2523, 0.0792], ["Si", 0.5044, 0.5024, 0.0805], ["Ge", 0.7532, 0.7446, 0.0813], ["Si", 0.1212, 0.3697, 0.0433], ["Ge", 0.3859, 0.1233, 0.0382], ["Si", 0.1152, 0.884, 0.0456], ["Ge", 0.391, 0.6346, 0.0387], ["Si", 0.6168, 0.3773, 0.0366], ["Ge", 0.8716, 0.1252, 0.0382], ["Si", 0.6102, 0.8498, 0.0425], ["Ge", 0.8909, 0.6284, 0.0366], ["Si", 0.0211, 0.2339, 0.0023], ["Ge", 0.221, 0.0209, 0.0042], ["Si", 0.9884, 0.7914, 0.0003], ["Ge", 0.2686, 0.4813, 0.0071], ["Si", 0.4725, 0.2736, 0.9959], ["Ge", 0.7516, 0.9651, 0.0063], ["Si", 0.5163, 0.7062, 0.9846], ["Ge", 0.7417, 0.5166, 0.9977], ["O", 0.188, 0.9884, 0.7438], ["Ba", 0.4936, 0.6913, 0.4886], ["O", 0.782, 0.2161, 0.6952], ["Ba", 0.0768, 0.2033, 0.7352], ["O", 0.7748, 0.7477, 0.7611], ["O", 0.6895, 0.5363, 0.6184], ["O", 0.8891, 0.7507, 0.4954], ["Ba", 0.7902, 0.9674, 0.4904], ["Si", 0.7002, 0.9422, 0.6267], ["Ba", 0.7711, 0.6409, 0.6903], ["O", 0.3914, 0.3857, 0.7706], ["Si", 0.4926, 0.1645, 0.9113], ["O", 0.5734, 0.9732, 0.6468], ["Ba", 0.8387, 0.349, 0.5241], ["O", 0.2037, 0.3213, 0.6732], ["Si", 0.8877, 0.366, 0.9292], ["Ba", 0.4987, 0.9611, 0.8287], ["Si", 0.3637, 0.5105, 0.8482], ["Si", 0.5512, 0.8998, 0.558], ["O", 0.9254, 0.3886, 0.7311], ["O", 0.502, 0.7723, 0.5743], ["Ba", 0.538, 0.2412, 0.7389], ["O", 0.0976, 0.9238, 0.8985], ["O", 0.2578, 0.7207, 0.4621], ["Ba", 0.5642, 0.2028, 0.6075], ["Ba", 0.0029, 0.8698, 0.6476], ["Si", 0.4515, 0.3988, 0.5065], ["O", 0.5817, 0.8909, 0.5115], ["O", 0.6935, 0.9954, 0.9582], ["O", 0.2771, 0.3949, 0.8392], ["Si", 0.3228, 0.0072, 0.7284], ["O", 0.1288, 0.9974, 0.5891], ["O", 0.7855, 0.0622, 0.6337], ["O", 0.0875, 0.3629, 0.5159], ["Ba", 0.8666, 0.9247, 0.9003], ["O", 0.8137, 0.6655, 0.8347], ["O", 0.5078, 0.0163, 0.9127], ["O", 0.9908, 0.131, 0.6643], ["O", 0.1231, 0.1408, 0.9855], ["O", 0.3125, 0.5379, 0.8929], ["O", 0.5806, 0.0406, 0.4386], ["Si", 0.8284, 0.6416, 0.4719], ["Si", 0.2694, 0.3425, 0.7926], ["Ba", 0.1962, 0.331, 0.913], ["O", 0.2465, 0.9416, 0.9605], ["O", 0.8067, 0.2534, 0.9135], ["Si", 0.3219, 0.241, 0.6646], ["Ba", 0.0992, 0.6598, 0.5147], ["O", 0.3124, 0.1789, 0.6214], ["Ba", 0.7878, 0.6974, 0.5697], ["O", 0.5047, 0.4952, 0.8481], ["O", 0.6836, 0.9359, 0.578], ["O", 0.6471, 0.6375, 0.9799], ["O", 0.7598, 0.3578, 0.8446], ["O", 0.3611, 0.8872, 0.7011], ["Ba", 0.439, 0.0987, 0.4963], ["O", 0.1192, 0.686, 0.7874], ["O", 0.8103, 0.9, 0.8217], ["O", 0.654, 0.8291, 0.9038], ["O", 0.8688, 0.8858, 0.4166], ["O", 0.3243, 0.122, 0.6966], ["Si", 0.259, 0.7178, 0.7917], ["Si", 0.1811, 0.2875, 0.4911], ["Ba", 0.6668, 0.5868, 0.8874], ["O", 0.6905, 0.4236, 0.72], ["Si", 0.7991, 0.4382, 0.6139], ["O", 0.869, 0.3767, 0.4208], ["O", 0.5218, 0.7059, 0.7054], ["O", 0.3235, 0.3249, 0.4966], ["O", 0.4524, 0.3064, 0.6675], ["O", 0.5964, 0.2114, 0.8813], ["O", 0.1542, 0.2807, 0.4441], ["O", 0.9408, 0.0402, 0.5408], ["O", 0.2964, 0.8458, 0.8098], ["O", 0.2192, 0.5465, 0.9612], ["Ba", 0.628, 0.9167, 0.7244], ["O", 0.4245, 0.8579, 0.4204], ["O", 0.4371, 0.026, 0.7568], ["Si", 0.1359, 0.0169, 0.4801], ["O", 0.3636, 0.3626, 0.4098], ["O", 0.9491, 0.5763, 0.4487], ["O", 0.8741, 0.8729, 0.9867], ["O", 0.1194, 0.9142, 0.5132], ["O", 0.4633, 0.0138, 0.5648], ["Ba", 0.3376, 0.9471, 0.6242], ["O", 0.7953, 0.4648, 0.9504], ["Si", 0.1646, 0.8545, 0.9327], ["O", 0.3317, 0.6165, 0.8177], ["Si", 0.8088, 0.048, 0.8085], ["O", 0.3217, 0.6947, 0.7467], ["O", 0.8498, 0.4171, 0.6593], ["O", 0.4279, 0.513, 0.5337], ["Si", 0.0405, 0.945, 0.5556], ["O", 0.9026, 0.495, 0.5853], ["O", 0.9996, 0.8103, 0.5695], ["Ba", 0.5422, 0.5663, 0.7724], ["O", 0.7586, 0.3134, 0.5935], ["O", 0.256, 0.7496, 0.9181], ["O", 0.5254, 0.2189, 0.9556], ["O", 0.3123, 0.6802, 0.6671], ["O", 0.0646, 0.7779, 0.9599], ["O", 0.2519, 0.1992, 0.7957], ["Si", 0.854, 0.1004, 0.6754], ["O", 0.5445, 0.2972, 0.52], ["Ba", 0.9904, 0.8478, 0.7534], ["Si", 0.3079, 0.6213, 0.9312], ["Si", 0.7376, 0.242, 0.8704], ["O", 0.8487, 0.9846, 0.7036], ["O", 0.7916, 0.1122, 0.853], ["O", 0.2472, 0.9765, 0.4519], ["Si", 0.5901, 0.9156, 0.9345], ["O", 0.989, 0.7064, 0.6947], ["O", 0.6046, 0.769, 0.8128], ["O", 0.1479, 0.4002, 0.7743], ["O", 0.361, 0.3634, 0.9843], ["O", 0.9713, 0.3072, 0.9647], ["Ba", 0.464, 0.5733, 0.6182], ["O", 0.7603, 0.5523, 0.5008], ["O", 0.1788, 0.14, 0.5018], ["Si", 0.7495, 0.7661, 0.8076], ["O", 0.9434, 0.0743, 0.7936], ["O", 0.4417, 0.6296, 0.9496], ["O", 0.4981, 0.4602, 0.4614], ["Ba", 0.0851, 0.2275, 0.6049], ["O", 0.0192, 0.0289, 0.4499], ["O", 0.3602, 0.1904, 0.8975], ["O", 0.7679, 0.8196, 0.6384], ["O", 0.5077, 0.8415, 0.9657], ["O", 0.7256, 0.6964, 0.441], ["Ba", 0.1364, 0.5346, 0.7105], ["Si", 0.812, 0.3619, 0.7035], ["Ba", 0.162, 0.0214, 0.8265], ["O", 0.9758, 0.4208, 0.8974], ["Si", 0.3798, 0.7387, 0.7043], ["Ba", 0.9547, 0.4788, 0.8149], ["O", 0.689, 0.069, 0.7834]]}, "definitions": "The barrier for holes is the channel's valence edge less the insulator's, and that for electrons is the insulator's conduction edge less the channel's. By our own rule, the glass's valence edge passes over one filled level for every 20 anions, which in oxides usually puts it 0.2 to 0.7 eV under the highest, and with nitrogen can put it further. Its conduction edge passes over up to as many empty levels that are spread over fewer than ten atoms.", "run_times": ["r²SCAN and HSE06 on the channel's crystal in our DFT code (8 atoms): 40 s on 16 vCPUs (AMD EPYC).", "melt, quench and vibrations of the glass with PET-MAD, 6 runs (105 atoms): 1,019 to 1,570 s each on 4 vCPUs (AMD EPYC, Intel Xeon).", "r²SCAN relaxation of the glass in our DFT code, 6 runs (105 atoms): 133 to 418 s each on 16 vCPUs (AMD EPYC).", "levels of the glass in our DFT code, once with HSE06 and twice with dielectric-dependent PBE0, 6 runs (105 atoms): 228 to 705 s each on 16 vCPUs (AMD EPYC, Intel Xeon).", "melt and quench of the insulator on the channel with PET-MAD, 10 runs (224 atoms): 584 to 1,225 s each on 16 vCPUs (AMD EPYC, Intel Xeon).", "r²SCAN relaxation of the stack in our DFT code, 10 runs (224 atoms): 192 to 566 s each on 16 vCPUs (Intel Xeon)."]}